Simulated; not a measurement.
{"fragment": "CH2OH", "formula": "CH3O", "covered_by": "CH3*, 6 in the cell, or 5.9 a nm²", "face": "Ru(0001)", "about": "Part of a network of reactions for the thermal atomic layer deposition of Ru on itself. The slab was cut from the crystal at rev-vdW-DF2's lattice (a = 2.711, c = 4.276 Å), and is 6.4 Å thick, with its lowest 50% of atoms held. In rev-vdW-DF2's tests of this slab with Cl, CO and an adatom, a finer k-mesh than the energies' moved an energy of adsorption by up to 0.01 eV (0.5%), a wider cell (where the site was the same) by 0.01 eV (0.6%), and more held layers by 0.07 eV (3.3%), where the percentages are of those energies' mean size.", "method": "Plane-wave PAW DFT in our DFT code. rev-vdW-DF2 made the structures and vibrations, from starts that learned potentials proposed, and r²SCAN+rVV10, optB88-vdW and RPBE are single points on those structures. optB88-vdW is close kin to rev-vdW-DF2, so their agreement shows little. RPBE has no dispersion, so it binds large fragments too weakly, to the slab and to each other. A star marks what is adsorbed. Energies are electronic, with no zero-point energy unless they say so. PET-MAD ran with D3 dispersion. The slab is Ru64, with its lowest 32 atoms held, in a cell of 1.02 nm² by 22.5 Å, with a dipole correction. Its k-mesh is 2×2 shifted for structures and 3×3 shifted for energies, which are extrapolated from a Gaussian smearing of 0.2 eV. Each energy had a search for lower electronic states. rev-vdW-DF2's also tested for a magnet, and the other methods have spin only where it found one. In a bond or a structure the slab's atoms are marked (s) and the layer's (l), and z is from the slab's highest atom under the layer alone. Atoms count as bonded within 1.22 times the sum of their covalent radii plus 0.1 Å, and hollows of different stacking aren't told apart. Wavenumbers are with the slab held still, so by the reduced mass the stretch of a bond to one of its atoms is too low, by up to about half where that atom is much the lighter. The layer is held still too, so the stretch of a heavy atom's bond to one of its light atoms can be several times too low. The layer's copies are spectators, and whatever the equation names is added to them. Every structure has that same count, which stay whole on the slab but are arranged anew, and its energy is taken against the layer alone, as its own search arranged it, which needn't be the lowest way. What is added can squeeze the spectators into the rest of a small cell, which can cost more than on a wide face at this coverage. Only a metal atom that is added, bare or in a complex, may bond to spectators, and not if one of its ligands is their like. Any other bond to one counts as another species, and so as another step. Whether such a layer would form, or last at a process's temperature, isn't tested here.", "the_layer_alone_in_rev-vdW-DF2": {"copies_by_their_bonds": {"C to 3 Ru": 4, "C to 2 Ru": 2}}, "known_errors": ["Against 9 binding energies of H, O and small molecules on Ru, Rh and Ir, derived from measurements, the mean absolute error was 0.33 eV (29% of the mean size) in rev-vdW-DF2, 0.49 (43%) in r²SCAN+rVV10, 0.33 (29%) in optB88-vdW and 0.29 (25%) in RPBE. In rev-vdW-DF2, all of them were too strong. RPBE's error is mostly that of NH₃ and two alkanes, which it binds too weakly or not at all. In rev-vdW-DF2, 7 differences between them of over 0.2 eV (0.61 on average) were 25% off, and 100% had the right sign. So rev-vdW-DF2 missed our pass mark (0.2 eV and 25%, with differences under 50% off and 85% right in sign). Trends between faces are barely tested. No measured case had a halogen, a precursor or a large ligand, or was on Mo or a compound.", "That check is of clean faces. Among spectators only two values were checked, water's binding among O on Ru and CO's barrier to burning among O on Rh (with 0.44 of a layer, against the measured 0.5), and the mean absolute error was 0.18 eV (20% of the mean size) in rev-vdW-DF2, 0.33 (37%) in r²SCAN+rVV10, 0.18 (21%) in optB88-vdW and 0.27 (30%) in RPBE. These are too few for a pass.", "A lower arrangement may exist. A fragment that is no step's reactant has seldom had such a start.", "Of 161 random states and tops on covered faces, a search twice as long from another seed found one lower by over 0.1 eV for 29 (18%), by 1.12 eV at most, and only a higher one for 25. It found one for 1 of the 2 that had none.", "In 14 random cases with no spin in the narrower cells, VASP's r²SCAN+rVV10 gave the saddles' heights over their two ends within 0.008 eV of this program's on average (1.0% of their mean size), and 0.04 eV at worst."], "search": "The learned potential PET-MAD relaxed 72 starts, and then 32 changes to the lowest. Some were set aside, as a spectator broke up (12 starts); a spectator rose out of contact with the slab (6 starts). Another learned potential relaxed the lowest again. DFT relaxed 5 of the proposed structures.", "reaction": "CH4(g) + H2O(g) → CH2OH* + 1.5 H2(g)", "its_energy_eV": {"covered": {"rev-vdW-DF2": 0.98, "r²SCAN+rVV10": 1.01, "optB88-vdW": 0.84, "RPBE": 1.95, "range": "1.11 eV, 93% of their mean size (0.17 eV without RPBE)", "signs": "agree"}, "clean": {"rev-vdW-DF2": 0.78, "r²SCAN+rVV10": 0.74, "optB88-vdW": 0.83, "RPBE": 1.71}}, "rise_from_the_clean_face_eV": {"rev-vdW-DF2": 0.2, "r²SCAN+rVV10": 0.27, "optB88-vdW": 0.02, "RPBE": 0.24, "range": "0.25 eV, 137% of their mean size (0.25 eV without RPBE)", "signs": "too near zero to tell"}, "in_rev-vdW-DF2": {"bonded": "C to 1 Ru; O to 1 Ru", "bonded_on_the_clean_face": "C to 2 Ru; H to 1 Ru; O to 1 Ru", "bonds_to_the_slab_Å": {"C1–Ru(s)": [2.13], "O4–Ru(s)": [2.23]}, "own_bonds_Å": {"C1–H2": 1.1, "C1–H3": 1.1, "C1–O4": 1.49, "O4–H5": 0.98}, "bader_charge_e": -0.28, "bader_charges_e": {"C1": 0.19, "H2": 0.0, "H3": -0.0, "O4": -1.03, "H5": 0.57}, "work_function_eV": {"the_layer_alone": 3.84, "with_it": 3.96}, "wavenumbers_cm-1": "165 182 229 313 472 529 607 799 1052 1143 1244 1403 2931 2986 3553", "to_the_nearest_spectators_Å": ["H2–H(l) 2.19", "H3–H(l) 2.21", "H5–C(l) 2.25"], "structure_Å": "C1 0.00 0.00 2.04; H2 0.92 0.06 2.65; H3 -0.68 -0.72 2.52; O4 -0.70 1.31 2.12; H5 -0.10 1.98 2.50; Ru(s) 0.40 -0.44 0.00; Ru(s) -0.92 1.86 -0.03; H(l) 2.31 1.66 2.12; H(l) -2.80 -0.20 2.16; C(l) 0.41 4.15 2.18"}, "run_times": ["a search for a fragment's layers with the learned potential PET-MAD (120 atoms): 2,572 s on 16 vCPUs (AMD EPYC).", "anneals by molecular dynamics, and relaxations with a learned potential, and not DFT (88 atoms): 100 s on one shared H100.", "relaxations with a learned potential, and not DFT, 2 runs (88 to 93 atoms): 2 s each on one shared H100.", "rev-vdW-DF2 relaxation of a slab in our DFT code, 9 runs (88 to 93 atoms): 51 to 260 s each on 16 vCPUs (AMD EPYC, Intel Xeon).", "rev-vdW-DF2 single point on a slab in our DFT code, with a search for lower electronic states, 3 runs (88 to 93 atoms): 33 to 487 s each on 16 vCPUs (AMD EPYC, Intel Xeon).", "a search for a fragment's poses with the learned potential PET-MAD (69 atoms): 109 s on 16 vCPUs (AMD EPYC).", "a search for a fragment's poses among spectators with the learned potential PET-MAD (93 atoms): 389 s on 16 vCPUs (AMD EPYC).", "r²SCAN+rVV10 single point on a slab in our DFT code, with a search for lower electronic states, 2 runs (88 to 93 atoms): 124 to 307 s each on 16 vCPUs (AMD EPYC, Intel Xeon).", "optB88-vdW single point on a slab in our DFT code, with a search for lower electronic states, 2 runs (88 to 93 atoms): 43 to 59 s each on 16 vCPUs (AMD EPYC).", "RPBE single point on a slab in our DFT code, with a search for lower electronic states, 2 runs (88 to 93 atoms): 37 to 45 s each on 16 vCPUs (AMD EPYC).", "rev-vdW-DF2 force constants of an adsorbate by finite differences in our DFT code (93 atoms): 1,488 s on 16 vCPUs (Intel Xeon)."]}